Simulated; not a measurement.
{"formula": "ZnWN2", "space_group": "P6_3mc", "property": "Seebeck coefficient against doping and temperature", "of": {"carriers": "holes"}, "method": {"name": "Boltzmann equation at a constant relaxation time, on r²SCAN's bands with spin–orbit coupling", "program": "The DFT code and BoltzTraP2 26.3.1", "known_error": "In our tests on six undoped semimetals at 300 K, it had the wrong sign in four, and missed the measured coefficients by 9 to 177 μV/K. In later tests with the DFT code on ScAs and WSi₂, whose bands overlap by over 1 eV, it had the right signs, and missed their small coefficients by up to 7 μV/K. In our tests on 18 doped crystals with gaps under 1 eV in r²SCAN, it missed 76 measured coefficients by 24 μV/K in the median, and nine in ten by under 100. Our checks add no k-points between the lines that a note describes, so a value can occasionally be off by several times what they show, above all where many bands cross near an edge, as in a supercell."}, "notes": ["Each mass is that of one parabolic band with as many holes and the same conductivity or Seebeck coefficient. Those are of the holes alone, and count the undoped crystal's own among them.", "The values without an axis are for grains of all orientations side by side.", "While one sign of carrier conducts, the coefficient depends on how the relaxation time changes with energy, and not on its length. The second set of values has scattering in proportion to the density of states, which in doped crystals missed measurements by more, nearly always falling short, and sometimes had the wrong sign. Among undoped semimetals it had the measured sign in CoSi, NbP, NbAs, TaAs and ScAs, but on r²SCAN's bands not in Fe₂VAl.", "Doping only moves the Fermi level in the static crystal's bands, which is crude at 10²¹ per cm³. Phonon drag and polarons are left out, and whether the crystal can be so doped or so heated isn't calculated."], "caution": "Some of these results are doubtful; see the notes after them.", "structure": {"cell": {"a": 2.917, "c": 11.454}, "sites": [["Zn", "2b", "1/3", "2/3", 0], ["W", "2b", "1/3", "2/3", 0.23], ["N", "2b", "1/3", "2/3", 0.6132], ["N", "2b", "1/3", "2/3", 0.8362]], "relaxed_in": "r²SCAN", "starting_structure": "a guess, made by putting other elements into another crystal's structure, and relaxing or resizing it with learned potentials"}, "values": {"net_doping_per_cm3": [1e+18, 1e+19, 1e+20, 1e+21], "seebeck_coefficient_microvolt_per_K": {"300 K": [-61, -42, 61, null], "600 K": [-78, -67, 45, null], "900 K": [-81, -74, 2, null]}, "seebeck_coefficient_with_scattering_by_density_of_states_microvolt_per_K": {"300 K": [31, 40, null, null], "600 K": [41, 45, 60, null], "900 K": [45, 47, 60, null]}, "seebeck_coefficient_by_axis_microvolt_per_K": {"a": {"300 K": [-31, -12, 63, null], "600 K": [-42, -30, 63, null], "900 K": [-43, -36, 32, null]}, "c": {"300 K": [-96, -78, null, null], "600 K": [-120, -110, 18, null], "900 K": [-126, -119, null, null]}}, "conductivity_over_relaxation_time_1e18_per_ohm_m_s": {"300 K": [3.3, 3.1, 5.4, null], "600 K": [6.5, 6.4, 6.9, null], "900 K": [11, 11, 10, null]}, "conductivity_over_relaxation_time_by_axis_1e18_per_ohm_m_s": {"a": {"300 K": [2.6, 2.6, 5.1, null], "600 K": [5.2, 5.2, 6.3, null], "900 K": [8.6, 8.5, 9.0, null]}, "c": {"300 K": [4.6, 4.2, 6.0, null], "600 K": [9.0, 8.7, 8.2, null], "900 K": [15, 15, 13, null]}}, "undoped_seebeck_coefficient_microvolt_per_K": {"300 K": -63, "600 K": -79, "900 K": -82}, "undoped_seebeck_coefficient_with_scattering_by_density_of_states_microvolt_per_K": {"300 K": 30, "600 K": 41, "900 K": 45}, "undoped_seebeck_coefficient_by_axis_microvolt_per_K": {"a": {"300 K": -33, "600 K": -43, "900 K": -44}, "c": {"300 K": -98, "600 K": -121, "900 K": -126}}, "undoped_conductivity_over_relaxation_time_1e18_per_ohm_m_s": {"300 K": 3.3, "600 K": 6.5, "900 K": 11}, "undoped_conductivity_over_relaxation_time_by_axis_1e18_per_ohm_m_s": {"a": {"300 K": 2.6, "600 K": 5.2, "900 K": 8.6}, "c": {"300 K": 4.6, "600 K": 9.1, "900 K": 15}}, "undoped_carriers_of_each_sign_per_cm3": {"300 K": 2.7e+19, "600 K": 5.6e+19, "900 K": 9.6e+19}, "fermi_level_below_the_valence_band_top_eV": {"300 K": [0.05, 0.06, 0.15, null], "600 K": [0.08, 0.08, 0.15, null], "900 K": [0.1, 0.11, 0.16, null]}, "conductivity_mass_in_electron_masses": {"300 K": [0.52, 0.52, 0.53, null], "600 K": [0.54, 0.54, 0.55, null], "900 K": [0.56, 0.56, 0.56, null]}, "seebeck_mass_in_electron_masses": {"300 K": [0.51, 0.51, 0.5, null], "600 K": [0.51, 0.51, 0.51, null], "900 K": [0.52, 0.52, 0.52, null]}, "highest_power_factor_over_relaxation_time_1e10_W_per_m_K2_s": {"300 K": null, "600 K": null, "900 K": 11}, "doping_at_that_power_factor_per_cm3": {"300 K": null, "600 K": null, "900 K": 5e+20}, "seebeck_coefficient_at_that_power_factor_microvolt_per_K": {"300 K": null, "600 K": null, "900 K": 69}, "overlap_of_these_bands_eV": 0.07}, "ground_state": {"method": "r²SCAN", "program": "dft", "energy_above_hull_meV_per_atom": 12, "magnetic_order": "none"}, "notes_on_the_results": {"notes": ["The undoped crystal's own electrons and holes change the coefficient by 10 μV/K or more up to 10¹⁹ per cm³ at 300 K, up to 10²⁰ at 600 K and up to 10²⁰ at 900 K, and the second set's often at heavier doping and lower temperature too. Those values, of which some even have their sign reversed, hang on the overlap, and on giving electrons and holes the same relaxation time. r²SCAN can close a real gap. HSE06 gives these bands a gap of 0.35 eV.", "The bands have an overlap of 0.07 eV, against a gap or overlap of under 0.05 eV without spin–orbit coupling. A narrow gap or an overlap can change much with the method, and these results with it.", "Within 0.3 eV of their top, the valence bands have maxima at Γ (one valley).", "The sums count the calculated bands' states within 1.2 eV of the band edges, with BoltzTraP2's limit on the Fermi function's argument (fd._FD_XMAX) set to 60. For the second set, our script finds the mean squared velocity at each energy in bins of 0.005 meV, on up to eight randomly shifted k-meshes.", "BoltzTraP2 interpolated the bands from 513 k-points that symmetry leaves distinct, and misses further points near the edges by about 2 meV. The crystal's lattice planes lie up to 11.5 Å apart, so each k-point near a band edge was put on a line of 16 across the zone, at right angles to those planes. As a check, the sums were repeated with lines of half as many, and with a Fourier series that is smoother from one line to the next, and on a coarser mesh of the interpolated bands, each time with other random shifts. That changes the given tables of Seebeck coefficients and conductivities by 5% or less, with a coefficient's size taken as at least 86 μV/K and at most 500. Any that it changes by over 5%, or doesn't give, is null, as is an axis's coefficient wherever its conductivity is. So is any mass or power factor that rests on one, or itself changes by over 10%, or whose best doping isn't settled.", "If the real crystal has a gap, even HSE06 may leave it too narrow or closed, since the structure was relaxed without one, which can move the bonds that set it.", "The undoped values hang on the overlap, and the coefficient above all on the assumption that electrons and holes have the same relaxation time. At 300, 600 and 900 K the two sets disagree even in its sign, so the bands alone don't settle it.", "A Seebeck coefficient is also null where the Fermi level would lie over 0.5 eV beyond the overlap, which wasn't calculated.", "The highest power factor is sought among the dopings of 10¹⁷ to 10²¹ per cm³ that give the coefficient the carriers' own sign, and leave the Fermi level within 0.5 eV of the overlap. At 900 K its coefficient is under 100 μV/K in size, so the carriers' own conduction of heat would leave a poor thermoelectric.", "The remaining notes are on the crystal's structure and ground state.", "The ground state's bands, in r²SCAN, touch or overlap only slightly, and that functional can close a real gap."]}, "run_times": {"this_property": ["r²SCAN+SOC single point with band energies, 3 runs (8 atoms, 784 k-points): from 15 s (bands at 63 k-points) to 22 s (bands at 115 k-points) on 16 vCPUs (AMD EPYC), summing to 52 s.", "r²SCAN+SOC single point with band energies, 2 runs (8 atoms, 784 k-points, bands at 159 k-points): 2.2 to 2.3 min each on 4 vCPUs (Intel Xeon).", "BoltzTraP2, band interpolation and Boltzmann transport, 4 runs (8 atoms, 8 bands): from 22 s (397 irreducible k-points) to 41 s (513 irreducible k-points) on 4 vCPUs (Intel Xeon), summing to 1.9 min.", "BoltzTraP2, band interpolation and search for valleys (8 atoms, 8 bands, 201 irreducible k-points): 4 s on 4 vCPUs (AMD EPYC).", "Together these used 39 vCPU-minutes."]}}